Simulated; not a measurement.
{"formula": "MnGeAs2", "space_group": "I-42d", "property": "formation and cohesive energy", "units": {"formation energy": "eV per atom", "cohesive energy": "eV per atom"}, "notes": ["These energies are for 0 K, without zero-point motion, and without spin–orbit coupling unless their method names it.", "The starting structure is a calculated one from the Alexandria database, with 8 atoms in the primitive cell.", "Each ground state has the lowest of a few collinear magnetic orders, which needn't be the real crystal's.", "A method without structure_from relaxed the crystal itself. Its time sums all of its runs on this crystal, with any search of magnetic orders. A method with structure_from starts from that ground state, whose runs its time leaves out, and so does one with relaxed_again_from, which then relaxes the crystal by its own method. Runs on elements and free atoms, which many crystals share, are mostly left out too. Machines differ, so like runs' times can differ severalfold. K-points are counted before symmetry."], "calculated": {"the local density approximation": [{"method": "LDA", "program": "our DFT code", "notes": ["Its PAW files were made for PBE, and in tests two programs' LDA formation energies typically differed by 0.01 eV per atom, and by 0.02 in oxides."], "values": {"formation energy": 0.203}, "magnetic_order": "antiferromagnetic", "vCPU_hours": 0.83, "longest_run": "Our DFT code, LDA single point with band energies (8 atoms, 245 k-points, bands at 643 k-points, spin-polarised): 58 s on 16 vCPUs (AMD EPYC)"}], "GGAs": [{"method": "AM05", "program": "VASP 6.6.1", "values": {"formation energy": 0.1}, "magnetic_order": "antiferromagnetic", "notes_on_the_results": {"notes": ["Its formation energy is from fcc Mn (space group Fm-3m, not its usual form), Ge (space group Fd-3m) and grey As (space group R-3m)."]}}, {"method": "BLYP", "program": "our DFT code", "values": {"formation energy": -0.028}, "magnetic_order": "antiferromagnetic", "vCPU_hours": 0.59, "longest_run": "Our DFT code, BLYP relaxation (8 atoms, 200 k-points, spin-polarised, 7 steps): 43 s on 4 vCPUs (AMD EPYC)"}, {"method": "PBE", "program": "VASP 6.6.1", "values": {"formation energy": 0.019}, "magnetic_order": "antiferromagnetic"}, {"method": "PBE", "program": "our DFT code", "values": {"formation energy": 0.019}, "magnetic_order": "antiferromagnetic", "vCPU_hours": 0.42, "longest_run": "Our DFT code, PBE relaxation (8 atoms, 200 k-points, spin-polarised, 5 steps): 31 s on 4 vCPUs (AMD EPYC)"}, {"method": "PBEsol", "program": "our DFT code", "values": {"formation energy": 0.116}, "magnetic_order": "antiferromagnetic", "vCPU_hours": 0.36, "longest_run": "Our DFT code, PBEsol relaxation (8 atoms, 200 k-points, spin-polarised, 7 steps): 41 s on 4 vCPUs (AMD EPYC)"}, {"method": "PBEsol", "program": "VASP 6.6.1", "values": {"formation energy": 0.116}, "magnetic_order": "antiferromagnetic"}, {"method": "revPBE", "program": "our DFT code", "values": {"formation energy": -0.005}, "magnetic_order": "antiferromagnetic", "vCPU_hours": 0.4, "longest_run": "Our DFT code, revPBE relaxation (8 atoms, 200 k-points, spin-polarised, 5 steps): 29 s on 4 vCPUs (AMD EPYC)"}, {"method": "RPBE", "program": "our DFT code", "values": {"formation energy": -0.017}, "magnetic_order": "antiferromagnetic", "vCPU_hours": 0.48, "longest_run": "Our DFT code, RPBE relaxation (8 atoms, 200 k-points, spin-polarised, 5 steps): 36 s on 4 vCPUs (AMD EPYC)"}], "GGAs with dispersion forces": [{"method": "BEEF-vdW", "program": "VASP 6.6.1", "values": {"formation energy": -0.055}, "magnetic_order": "antiferromagnetic"}, {"method": "optB86b-vdW", "program": "VASP 6.6.1", "values": {"formation energy": 0.047}, "magnetic_order": "antiferromagnetic"}, {"method": "optB88-vdW", "program": "VASP 6.6.1", "values": {"formation energy": 0.01}, "magnetic_order": "antiferromagnetic"}, {"method": "PBE+D3", "program": "our DFT code", "values": {"formation energy": 0.018}, "magnetic_order": "antiferromagnetic", "vCPU_hours": 0.46, "longest_run": "Our DFT code, PBE+D3 relaxation (8 atoms, 200 k-points, spin-polarised, 8 steps): 42 s on 4 vCPUs (AMD EPYC)"}, {"method": "rev-vdW-DF2", "program": "VASP 6.6.1", "values": {"formation energy": 0.044}, "magnetic_order": "antiferromagnetic"}, {"method": "revPBE+D3", "program": "our DFT code", "values": {"formation energy": -0.017}, "magnetic_order": "antiferromagnetic", "vCPU_hours": 0.56, "longest_run": "Our DFT code, revPBE+D3 relaxation (8 atoms, 200 k-points, spin-polarised, 6 steps): 33 s on 4 vCPUs (AMD EPYC)"}, {"method": "rVV10", "program": "VASP 6.6.1", "values": {"formation energy": 0.057}, "magnetic_order": "antiferromagnetic"}, {"method": "vdW-DF-cx", "program": "VASP 6.6.1", "values": {"formation energy": 0.071}, "magnetic_order": "antiferromagnetic", "notes_on_the_results": {"notes": ["Its formation energy is from antiferromagnetic fcc Mn (space group Fm-3m, not its usual form), Ge (space group Fd-3m) and grey As (space group R-3m)."]}}, {"method": "vdW-DF2", "program": "VASP 6.6.1", "values": {"formation energy": -0.044}, "magnetic_order": "antiferromagnetic"}, {"method": "vdW-DF3-opt2", "program": "VASP 6.6.1", "values": {"formation energy": 0.055}, "magnetic_order": "antiferromagnetic", "notes_on_the_results": {"notes": ["Its formation energy is from antiferromagnetic fcc Mn (space group Fm-3m, not its usual form), Ge (space group Fd-3m) and grey As (space group R-3m)."]}}], "meta-GGAs": [{"method": "LAK", "program": "VASP 6.6.1", "values": {"formation energy": -0.217}, "magnetic_order": "antiferromagnetic"}, {"method": "MS2", "program": "VASP 6.6.1", "values": {"formation energy": -0.074}, "magnetic_order": "antiferromagnetic", "notes_on_the_results": {"notes": ["Its formation energy is from antiferromagnetic distorted δ-Mn (space group I4/mmm, not its usual form), Ge (space group Fd-3m) and grey As (space group R-3m)."]}}, {"method": "revTPSS", "program": "VASP 6.6.1", "notes": ["In our tests this functional took one or more elements, which it isn't run on, to energies that seem too low by over 0.1 eV per atom. A compound could do the same."], "values": {"formation energy": 0.043}, "magnetic_order": "antiferromagnetic"}, {"method": "r²SCAN", "program": "our DFT code", "values": {"formation energy": -0.192, "cohesive energy": 3.4}, "magnetic_order": "antiferromagnetic", "vCPU_hours": 0.52, "longest_run": "Our DFT code, r²SCAN single point with band energies (8 atoms, 200 k-points, bands at 5 k-points, spin-polarised): 37 s on 4 vCPUs (Intel Xeon)", "notes_on_the_results": {"notes": ["Its formation energy is from antiferromagnetic δ-Mn (space group Im-3m, lower in r²SCAN than its usual form), Ge (space group Fd-3m) and black As (space group Cmce, not its usual form)."]}}, {"method": "r²SCAN", "program": "VASP 6.6.1", "values": {"formation energy": -0.194, "cohesive energy": 3.4}, "magnetic_order": "antiferromagnetic", "notes_on_the_results": {"notes": ["Its formation energy is from antiferromagnetic δ-Mn (space group Im-3m, lower in r²SCAN than its usual form), Ge (space group Fd-3m) and black As (space group Cmce, not its usual form)."]}}, {"method": "r²SCAN", "program": "ABINIT 10.8.3", "values": {"formation energy": -0.191}, "magnetic_order": "antiferromagnetic", "notes_on_the_results": {"notes": ["Its formation energy is from antiferromagnetic δ-Mn (space group Im-3m, lower in r²SCAN than its usual form), Ge (space group Fd-3m) and black As (space group Cmce, not its usual form)."]}}, {"method": "r²SCAN+D3", "program": "our DFT code", "values": {"formation energy": -0.204}, "magnetic_order": "antiferromagnetic", "vCPU_hours": 0.72, "longest_run": "Our DFT code, r²SCAN+D3 single point (8 atoms, 432 k-points, spin-polarised): 26 s on 4 vCPUs (AMD EPYC)"}, {"method": "r²SCAN+D4", "program": "our DFT code", "values": {"formation energy": -0.198}, "magnetic_order": "antiferromagnetic", "vCPU_hours": 0.57, "longest_run": "Our DFT code, r²SCAN+D4 single point (8 atoms, 432 k-points, spin-polarised): 23 s on 4 vCPUs (AMD EPYC)"}, {"method": "r²SCAN+rVV10", "program": "our DFT code", "values": {"formation energy": -0.175, "cohesive energy": 3.59}, "magnetic_order": "antiferromagnetic", "vCPU_hours": 0.8, "longest_run": "Our DFT code, r²SCAN+rVV10 single point (16 atoms, 108 k-points, spin-polarised, light settings): 33 s on 16 vCPUs (Intel Xeon)", "notes_on_the_results": {"notes": ["Its formation energy is from antiferromagnetic δ-Mn (space group Im-3m, lower in r²SCAN+rVV10 than its usual form), Ge (space group Fd-3m) and grey As (space group R-3m)."]}}, {"method": "SCAN", "program": "VASP 6.6.1", "values": {"formation energy": -0.139}, "magnetic_order": "antiferromagnetic"}], "hybrid functionals": [{"method": "B3LYP", "program": "our DFT code", "values": {"formation energy": -0.255}, "magnetic_order": "antiferromagnetic", "vCPU_hours": 2.6, "longest_run": "Our DFT code, B3LYP relaxation (8 atoms, 32 k-points, spin-polarised, 6 steps): 1.9 min on 16 vCPUs (AMD EPYC)"}, {"method": "HSE06", "program": "our DFT code", "values": {"formation energy": -0.23}, "magnetic_order": "antiferromagnetic", "vCPU_hours": 2.8, "longest_run": "Our DFT code, HSE06 relaxation (8 atoms, 32 k-points, spin-polarised, 4 steps): 2.9 min on 16 vCPUs (AMD EPYC)"}, {"method": "HSEsol", "program": "our DFT code", "values": {"formation energy": -0.223}, "magnetic_order": "antiferromagnetic", "vCPU_hours": 4.7, "longest_run": "Our DFT code, HSEsol relaxation (8 atoms, 32 k-points, spin-polarised, 4 steps): 3.6 min on 16 vCPUs (AMD EPYC)", "notes_on_the_results": {"notes": ["Its formation energy is from antiferromagnetic δ-Mn (space group Im-3m, not its usual form), Ge (space group Fd-3m) and black As (space group Cmce; HSEsol puts this form 19 meV per atom lower than grey As)."]}}, {"method": "PBE0", "program": "our DFT code", "values": {"formation energy": -0.236}, "magnetic_order": "antiferromagnetic", "vCPU_hours": 3.0, "longest_run": "Our DFT code, PBE0 relaxation (8 atoms, 32 k-points, spin-polarised, 5 steps): 2.0 min on 16 vCPUs (AMD EPYC)"}, {"method": "r²SCAN0", "program": "our DFT code", "values": {"formation energy": -0.293}, "magnetic_order": "antiferromagnetic", "vCPU_hours": 3.2, "longest_run": "Our DFT code, r²SCAN0 single point (8 atoms, 32 k-points, spin-polarised): 2.6 min on 16 vCPUs (AMD EPYC)"}, {"method": "r²SCANh", "program": "our DFT code", "values": {"formation energy": -0.241}, "magnetic_order": "antiferromagnetic", "vCPU_hours": 3.2, "longest_run": "Our DFT code, r²SCANh single point with band energies (8 atoms, 75 k-points, bands at 6 k-points, spin-polarised): 2.9 min on 16 vCPUs (Intel Xeon)"}]}, "without_a_value": [{"methods": ["PBE+U in our DFT code"], "why": "It ran, and gave no value of this that we count."}, {"methods": ["r²SCAN-L in VASP"], "why": "Our set-up doesn't run it."}, {"methods": ["OFR2 in VASP"], "why": "It gave no result. The electrons did not reach self-consistency."}], "notes_on_the_results": {"notes_on_several_methods": [{"methods": ["BLYP", "PBE", "PBEsol", "revPBE", "RPBE", "BEEF-vdW"], "note": "Its formation energy is from α-Mn (space group I-43m, taken as ferrimagnetic, unlike the real metal), Ge (space group Fd-3m) and grey As (space group R-3m)."}, {"methods": ["optB86b-vdW", "optB88-vdW", "PBE+D3", "rev-vdW-DF2", "revPBE+D3", "rVV10", "vdW-DF2", "revTPSS"], "note": "Its formation energy is from antiferromagnetic γ-Mn (space group I4/mmm, not its usual form), Ge (space group Fd-3m) and grey As (space group R-3m)."}, {"methods": ["LAK", "r²SCAN+D3", "r²SCAN+D4", "SCAN", "B3LYP", "HSE06", "PBE0", "r²SCAN0", "r²SCANh"], "note": "Its formation energy is from antiferromagnetic δ-Mn (space group Im-3m, not its usual form), Ge (space group Fd-3m) and grey As (space group R-3m)."}]}}